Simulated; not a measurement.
{"title": "Sb dissolved in hexagonal NbN", "series": ["Guests in hexagonal NbN, between the sites", "Guests in hexagonal NbN, on the N site", "Guests in hexagonal NbN, on the Nb site", "Sb in conducting nitrides, between the sites", "Sb in conducting nitrides, on a metal's site", "Sb in conducting nitrides, on a non-metal's site"], "method": "Plane-wave PAW DFT in our DFT code, in a neutral periodic cell of the ideal crystal, of fixed size, at 0 K, with no zero-point energy or spin–orbit coupling. The learned potential PET-OMat-S 1.0 proposed starting structures, and gives none of the values. r²SCAN relaxed them with quicker settings: a 2×2×2 k-mesh, a smearing of 0.2 eV, coarser grids, larger cores for a host's late metals, and plane waves that fade out around 390 eV. r²SCAN's energies are single points at those structures, on a 6×6×6 mesh (interpolated from a coarser one) with that cutoff at 510 eV and a search for lower electronic and magnetic states, and are extrapolated from a smearing of 0.1 eV to none. PBEsol, RPBE and optB86b-vdW gave single points on the coarse mesh, with spin only where r²SCAN has moments and with those structures stretched to each one's own lattice, and take r²SCAN's correction for the mesh.", "definitions": "A solution energy is that of putting one guest atom in the crystal, and is positive where that costs energy. The guest comes from rhombohedral Sb. A removed host atom goes to a reservoir at either of two limits. Each is where the host meets that pure element (body-centred cubic Nb; N₂ gas) or, if that comes first, where the other element's vacancies cost nothing. Each method has its own limits, which are named as in r²SCAN. These are outer bounds, which ignore antisites, the host's other compounds and any that the guest would form. A relaxation volume is by how much the defect would swell the crystal at a fixed shape (which the bulk modulus also assumes), from the cell's pressure. The strain energy is roughly what that swelling would take off the solution energy, and hasn't been taken off. A route's highest saddle includes the making of any vacancy, and so is its activation energy in equilibrium, along its easiest direction. Routes and sites that aren't listed aren't compared, and may be lower.", "known_errors": "These solution energies haven't been checked against measurements. Interstitials' barriers in compounds haven't been checked against measurements. In compounds, activation energies were on average 51% off the measured ones, and 9 of 10 were too high. That misses our mark for the values. In tests, a final mesh 1.6 times as dense moved 9 solution energies by 0.03 eV on average (0.9% of their size, and 0.06 eV at most). Cells of twice the size moved 15 solution energies by 0.05 eV on average (1.4% of their size, and 0.19 eV at most). VASP in our DFT code's place moved 9 solution energies by 0.01 eV on average (0.3% of their size, and 0.03 eV at most).", "doubts": ["Some of these results are doubtful; see the notes after them."], "host": {"name": "hexagonal NbN", "structure": "WC type", "space_group": "P-6m2 (187)", "r²SCAN lattice constants, Å": [2.953, 2.953, 2.876], "r²SCAN bulk modulus, GPa": 332, "supercell": "128 sites, at least 11.5 Å from their images", "formation energy, eV per atom": {"r²SCAN": -1.33, "PBEsol": -1.33, "RPBE": -0.95, "optB86b-vdW": -1.34}, "r²SCAN mean Bader charges, e": {"Nb": 1.59, "N": -1.59}, "r²SCAN chemical potentials, in eV from the pure elements'": {"Nb-rich": {"Nb": 0.0, "N": -2.66}, "N-rich": {"Nb": -2.66, "N": 0.0}}}, "sites": {"on the Nb site": {"solution energy, eV": {"against pure Nb": {"r²SCAN": 5.79, "PBEsol": 5.35, "RPBE": 5.29, "optB86b-vdW": 5.46}, "Nb-rich": {"r²SCAN": 5.79, "PBEsol": 5.35, "RPBE": 5.29, "optB86b-vdW": 5.46}, "N-rich": {"r²SCAN": 3.13, "PBEsol": 2.69, "RPBE": 3.38, "optB86b-vdW": 2.79}}, "agreement": "r²SCAN, PBEsol, RPBE and optB86b-vdW put its value against pure Nb from 5.29 to 5.79 eV, a spread of 9% of r²SCAN's value.", "in r²SCAN": {"guest's nearest atoms' distances, Å": {"N": [2.38, 2.38, 2.38, 2.38, 2.38, 2.38], "Nb": [2.91, 2.91, 2.95, 2.95, 2.95, 2.95, 2.95, 2.95]}, "guest's Bader charge, e": 0.92, "guest's Bader volume, Å³": 15.2, "guest's moment, μB": 0.0, "relaxation volume, Å³": 5.2, "those distances in the perfect crystal, Å": {"N": [2.23, 2.23, 2.23, 2.23, 2.23, 2.23], "Nb": [2.88, 2.88]}, "guest's distance from the site, Å": 0.0, "largest move of a host atom, Å": 0.16, "strain energy of the fixed cell, eV": 0.02, "atoms around the guest (x y z from it, Å)": "N -1.55 -0.90 1.57; N 0.00 1.79 1.57; N 0.00 1.79 -1.57; N -1.55 -0.90 -1.57; N 1.56 -0.90 1.57; N 1.56 -0.90 -1.57; Nb 0.00 0.00 2.91; Nb 0.00 0.00 -2.91; Nb -2.95 0.00 0.00; Nb -1.47 2.55 0.00; Nb 2.95 0.00 0.00; Nb 1.47 -2.55 0.00; Nb -1.47 -2.56 0.00; Nb 1.48 2.55 0.00"}}, "on the N site": {"solution energy, eV": {"against pure N": {"r²SCAN": 10.3, "PBEsol": 10.09, "RPBE": 9.23, "optB86b-vdW": 10.08}, "Nb-rich": {"r²SCAN": 7.64, "PBEsol": 7.43, "RPBE": 7.32, "optB86b-vdW": 7.41}, "N-rich": {"r²SCAN": 10.3, "PBEsol": 10.09, "RPBE": 9.23, "optB86b-vdW": 10.08}}, "agreement": "r²SCAN, PBEsol, RPBE and optB86b-vdW put its value against pure N from 9.23 to 10.30 eV, a spread of 10% of r²SCAN's value.", "in r²SCAN": {"guest's nearest atoms' distances, Å": {"Nb": [2.45, 2.45, 2.45, 2.45, 2.45, 2.45], "N": [2.96, 2.96, 3.01, 3.01, 3.01, 3.01, 3.01, 3.01]}, "guest's Bader charge, e": -0.62, "guest's Bader volume, Å³": 17.2, "guest's moment, μB": 0.0, "relaxation volume, Å³": 21.5, "those distances in the perfect crystal, Å": {"Nb": [2.23, 2.23, 2.23, 2.23, 2.23, 2.23], "N": [2.88, 2.88]}, "guest's distance from the site, Å": 0.0, "largest move of a host atom, Å": 0.23, "strain energy of the fixed cell, eV": 0.34, "atoms around the guest (x y z from it, Å)": "Nb -1.64 0.95 -1.56; Nb -1.64 0.95 1.56; Nb 1.64 0.95 1.56; Nb 1.64 0.95 -1.56; Nb 0.00 -1.89 -1.56; Nb 0.00 -1.89 1.56; N 0.00 0.00 2.96; N 0.00 0.00 -2.96; N 3.01 0.02 0.00; N 1.48 -2.62 0.00; N 1.52 2.59 0.00; N -1.48 -2.62 0.00; N -3.01 0.02 0.00; N -1.52 2.59 0.00"}}, "added, as an interstitial": {"solution energy, eV": {"r²SCAN": 13.62, "PBEsol": 13.21, "RPBE": 12.69, "optB86b-vdW": 13.23}, "agreement": "r²SCAN, PBEsol, RPBE and optB86b-vdW put it from 12.69 to 13.62 eV, a spread of 7% of r²SCAN's value.", "in r²SCAN": {"form": "The guest is on a site of N, 0.07 Å from its centre. Empty or shared site: N (2.9 Å from the guest). An atom of N (3.0 Å from the guest) lies off the sites, 1.3 Å from an atom of N. An atom of N (3.0 Å from the guest) lies off the sites, 1.3 Å from an atom of N.", "guest's nearest atoms' distances, Å": {"Nb": [2.46, 2.46, 2.47, 2.47, 2.47, 2.47], "N": [2.95, 2.97, 2.97, 2.98, 2.98, 3.0, 3.03, 3.05, 3.06]}, "guest's Bader charge, e": -0.64, "guest's Bader volume, Å³": 17.5, "guest's moment, μB": 0.0, "relaxation volume, Å³": 33.2, "atoms around the guest (x y z from it, Å)": "Nb 1.50 0.97 -1.70; Nb 1.50 0.97 1.70; Nb -0.07 -1.92 -1.55; Nb -0.07 -1.92 1.55; Nb -1.69 0.93 -1.55; Nb -1.69 0.93 1.55; N 1.44 2.57 0.00; N 2.90 0.00 -0.65; N 2.90 0.00 0.65; N -0.08 0.00 -2.98; N -0.08 0.00 2.98; N 1.42 -2.64 0.00; N -1.59 2.58 0.00; N -1.56 -2.63 0.00; N -3.06 0.01 0.00", "strain energy of the fixed cell, eV": 0.82}}}, "compared": {"Nb-rich": {"lowest of these sites": {"r²SCAN": "Nb site", "PBEsol": "Nb site", "RPBE": "Nb site", "optB86b-vdW": "Nb site"}, "each route's highest saddle over the guest on its lowest site, eV": {"as an interstitial": {"r²SCAN": 11.87, "PBEsol": 11.75, "RPBE": 11.14, "optB86b-vdW": 11.57}, "by Nb vacancies": {"r²SCAN": 6.43, "PBEsol": 6.47, "RPBE": 5.64, "optB86b-vdW": 6.41}, "by N vacancies": {"r²SCAN": 7.53, "PBEsol": 7.56, "RPBE": 7.2, "optB86b-vdW": 7.38}}, "lowest of these routes": {"r²SCAN": "by Nb vacancies", "PBEsol": "by Nb vacancies", "RPBE": "by Nb vacancies", "optB86b-vdW": "by Nb vacancies"}}, "N-rich": {"lowest of these sites": {"r²SCAN": "Nb site", "PBEsol": "Nb site", "RPBE": "Nb site", "optB86b-vdW": "Nb site"}, "each route's highest saddle over the guest on its lowest site, eV": {"as an interstitial": {"r²SCAN": 14.52, "PBEsol": 14.41, "RPBE": 13.05, "optB86b-vdW": 14.24}, "by Nb vacancies": {"r²SCAN": 3.78, "PBEsol": 3.8, "RPBE": 3.73, "optB86b-vdW": 3.74}, "by N vacancies": {"r²SCAN": 15.5, "PBEsol": 15.54, "RPBE": 12.93, "optB86b-vdW": 15.39}}, "lowest of these routes": {"r²SCAN": "by Nb vacancies", "PBEsol": "by Nb vacancies", "RPBE": "by Nb vacancies", "optB86b-vdW": "by Nb vacancies"}}}, "notes_on_the_results": {"doubts": ["The route as an interstitial has doubts, which its own record lists.", "The route by N vacancies has doubts, which its own record lists."]}, "run_times": ["r²SCAN relaxation of the perfect supercell, in our DFT code (128 atoms): 78 s on 16 vCPUs (AMD EPYC).", "r²SCAN single points at the full cutoff, on the fine mesh with a search for lower electronic states, and on the coarse mesh, in our DFT code (128 atoms): 542 s on 16 vCPUs (AMD EPYC).", "single points in PBEsol, RPBE, optB86b-vdW, in our DFT code (128 atoms): 111 s on 8 vCPUs (AMD EPYC).", "relaxations of a reference crystal or molecule in each functional, in our DFT code, 8 runs (1 to 6 atoms): 7 to 54 s each on 8 vCPUs (AMD EPYC).", "a search for single sites' forms with the learned potential PET-OMat-S 1.0, which only proposes structures, 2 runs (128 atoms): 55 to 79 s each on 4 vCPUs (AMD EPYC, Intel Xeon).", "r²SCAN relaxations of one site, in our DFT code, 2 runs (128 atoms): 110 to 116 s each on 8 vCPUs (AMD EPYC 9755).", "r²SCAN single points at the full cutoff, on the fine mesh with a search for lower electronic states, and on the coarse mesh, in our DFT code, 11 runs (128 to 129 atoms): 31 to 55 s each on one H100.", "single points in PBEsol, RPBE, optB86b-vdW, in our DFT code, 3 runs (128 to 129 atoms): 12 to 75 s each on one H100.", "a search for forms and paths with the learned potential PET-OMat-S 1.0, which only proposes structures, 2 runs (129 atoms): 3,385 to 6,188 s each on 8 vCPUs (AMD EPYC, Intel Xeon).", "a stretch of the search for the lowest path, which is many r²SCAN relaxations and elastic bands, in our DFT code, 2 runs (129 atoms): 2,292 to 2,624 s each on one H100.", "a search for forms and paths with the learned potential PET-MAD-S 1.6, which only proposes structures (129 atoms): 4,014 s on 8 vCPUs (Intel Xeon)."]}